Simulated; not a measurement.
{"series": "A molecule parts over two of the surface's atoms (the etchant: HF; the surface: fluorinated β-Ga₂O₃(010), with 2.9 terminal F and 8.7 bridging F per nm²; the site: 1; the cation's halogens: F₃; the atoms to which its halves are drawn: Ga and O)", "what_changes": "the proton's relay", "about": "These values are gathered from the members' own records, and the series may have further members that aren't given here. A pair of members is compared in the methods that have both. The methods disagree on it if two put it in opposite orders, each by more than any stated margin, and it's otherwise too close to tell if one is within that margin. Signs are counted likewise. A percentage is null where the mean size is within the margin. Agreement between methods doesn't show that they're right.", "quantities": [{"quantity": "the barrier from the lowest earlier minimum on the surface to the saddle, in eV", "methods_and_checks": ["Plane-wave PAW DFT on slabs in VASP 6.6.1, with no zero-point terms. A learned potential proposed the structures, r²SCAN+rVV10 converged them, and any other method is a single point on those. This sort of step hasn't been checked against measurements. Where 17 saddles from the same search were set against experiments, mostly for small molecules on silicon and metals, r²SCAN+rVV10's energy from the gas was off by 0.38 eV on average (70% of their mean size), and too low in 16. These checks, and any counts of repeated searches, are from calculations in our DFT code, another code. The quickest 26 of 28 steps that were searched afresh in both codes had the same sort of outcome, though in one a search found only a part of the path. Their r²SCAN+rVV10 barriers and other energies differed by a mean 0.018 eV (under 2%), and by at most 0.05 eV but for two reaction energies (0.13 and 0.28 eV), whose searches probably found different products. The other 2 weren't compared. RPBE has no dispersion term, so can put a state that dispersion binds, as it does a large adsorbed molecule, far too high. The methods' agreement is therefore also counted without it."], "members": [{"member": "HF", "note": "Its own record lists a doubt.", "r²SCAN+rVV10": 0.95, "HSE06-D3(BJ)": 0.9, "rev-vdW-DF2": 0.83, "RPBE": 0.7}, {"member": "H₂O", "note": "Only a later part of the step has a saddle."}, {"member": "none", "r²SCAN+rVV10": 1.09, "HSE06-D3(BJ)": 1.1, "rev-vdW-DF2": 1.07, "RPBE": 1.1}], "agreement": {"margin": 0.03, "all methods but RPBE": {"on_each_member's_sign": {"agree": 2, "disagree": 0}, "on_each_pair's_order": {"agree": 1, "disagree": 0}}, "all methods": {"on_each_member's_sign": {"agree": 2, "disagree": 0}, "on_each_pair's_order": {"agree": 1, "disagree": 0}}, "HSE06-D3(BJ) against r²SCAN+rVV10": {"on_each_member's_sign": {"agree": 2, "disagree": 0}, "on_each_pair's_order": {"agree": 1, "disagree": 0}, "mean_difference": -0.02, "mean_absolute_difference_as_percent_of_the_mean_size": 2.9, "mean_absolute_difference_in_changes_between_members_as_percent_of_their_mean_size": 42.9}, "rev-vdW-DF2 against r²SCAN+rVV10": {"on_each_member's_sign": {"agree": 2, "disagree": 0}, "on_each_pair's_order": {"agree": 1, "disagree": 0}, "mean_difference": -0.07, "mean_absolute_difference_as_percent_of_the_mean_size": 6.9, "mean_absolute_difference_in_changes_between_members_as_percent_of_their_mean_size": 71.4}, "RPBE against r²SCAN+rVV10": {"on_each_member's_sign": {"agree": 2, "disagree": 0}, "on_each_pair's_order": {"agree": 1, "disagree": 0}, "mean_difference": -0.12, "mean_absolute_difference_as_percent_of_the_mean_size": 12.7, "mean_absolute_difference_in_changes_between_members_as_percent_of_their_mean_size": 185.7}}}, {"quantity": "the largest rise on the whole way from the reactants to the products, any desorption included, in eV", "methods_and_checks": ["Plane-wave PAW DFT on slabs in VASP 6.6.1, with no zero-point terms. A learned potential proposed the structures, r²SCAN+rVV10 converged them, and any other method is a single point on those. This sort of step hasn't been checked against measurements. Where 17 saddles from the same search were set against experiments, mostly for small molecules on silicon and metals, r²SCAN+rVV10's energy from the gas was off by 0.38 eV on average (70% of their mean size), and too low in 16. These checks, and any counts of repeated searches, are from calculations in our DFT code, another code. The quickest 26 of 28 steps that were searched afresh in both codes had the same sort of outcome, though in one a search found only a part of the path. Their r²SCAN+rVV10 barriers and other energies differed by a mean 0.018 eV (under 2%), and by at most 0.05 eV but for two reaction energies (0.13 and 0.28 eV), whose searches probably found different products. The other 2 weren't compared. RPBE has no dispersion term, so can put a state that dispersion binds, as it does a large adsorbed molecule, far too high. The methods' agreement is therefore also counted without it."], "members": [{"member": "HF", "note": "Its own record lists a doubt. It includes the relay's own desorption.", "r²SCAN+rVV10": 1.41, "HSE06-D3(BJ)": 1.14, "rev-vdW-DF2": 1.2, "RPBE": 0.7}, {"member": "H₂O", "note": "Only a later part of the step has a saddle."}, {"member": "none", "r²SCAN+rVV10": 1.09, "HSE06-D3(BJ)": 1.1, "rev-vdW-DF2": 1.07, "RPBE": 1.1}], "agreement": {"margin": 0.03, "all methods but RPBE": {"on_each_member's_sign": {"agree": 2, "disagree": 0}, "on_each_pair's_order": {"agree": 1, "disagree": 0}}, "all methods": {"on_each_member's_sign": {"agree": 2, "disagree": 0}, "on_each_pair's_order": {"agree": 0, "disagree": 1}}, "HSE06-D3(BJ) against r²SCAN+rVV10": {"on_each_member's_sign": {"agree": 2, "disagree": 0}, "on_each_pair's_order": {"agree": 1, "disagree": 0}, "mean_difference": -0.13, "mean_absolute_difference_as_percent_of_the_mean_size": 11.2, "mean_absolute_difference_in_changes_between_members_as_percent_of_their_mean_size": 87.5}, "rev-vdW-DF2 against r²SCAN+rVV10": {"on_each_member's_sign": {"agree": 2, "disagree": 0}, "on_each_pair's_order": {"agree": 1, "disagree": 0}, "mean_difference": -0.115, "mean_absolute_difference_as_percent_of_the_mean_size": 9.2, "mean_absolute_difference_in_changes_between_members_as_percent_of_their_mean_size": 59.4}, "RPBE against r²SCAN+rVV10": {"on_each_member's_sign": {"agree": 2, "disagree": 0}, "on_each_pair's_order": {"agree": 0, "disagree": 1}, "mean_difference": -0.35, "mean_absolute_difference_as_percent_of_the_mean_size": 28.8, "mean_absolute_difference_in_changes_between_members_as_percent_of_their_mean_size": 225.0}}}, {"quantity": "the saddle's energy from the gas, in eV", "methods_and_checks": ["Plane-wave PAW DFT on slabs in VASP 6.6.1, with no zero-point terms. A learned potential proposed the structures, r²SCAN+rVV10 converged them, and any other method is a single point on those. This sort of step hasn't been checked against measurements. Where 17 saddles from the same search were set against experiments, mostly for small molecules on silicon and metals, r²SCAN+rVV10's energy from the gas was off by 0.38 eV on average (70% of their mean size), and too low in 16. These checks, and any counts of repeated searches, are from calculations in our DFT code, another code. The quickest 26 of 28 steps that were searched afresh in both codes had the same sort of outcome, though in one a search found only a part of the path. Their r²SCAN+rVV10 barriers and other energies differed by a mean 0.018 eV (under 2%), and by at most 0.05 eV but for two reaction energies (0.13 and 0.28 eV), whose searches probably found different products. The other 2 weren't compared. RPBE has no dispersion term, so can put a state that dispersion binds, as it does a large adsorbed molecule, far too high. The methods' agreement is therefore also counted without it."], "members": [{"member": "HF", "note": "Its own record lists a doubt.", "r²SCAN+rVV10": -1.42, "HSE06-D3(BJ)": -1.04, "rev-vdW-DF2": -1.1, "RPBE": -0.24}, {"member": "H₂O", "note": "Only a later part of the step has a saddle."}, {"member": "none", "r²SCAN+rVV10": -0.3, "HSE06-D3(BJ)": -0.08, "rev-vdW-DF2": -0.1, "RPBE": 0.39}], "agreement": {"margin": 0.03, "all methods but RPBE": {"on_each_member's_sign": {"agree": 2, "disagree": 0}, "on_each_pair's_order": {"agree": 1, "disagree": 0}}, "all methods": {"on_each_member's_sign": {"agree": 1, "disagree": 1}, "on_each_pair's_order": {"agree": 1, "disagree": 0}}, "HSE06-D3(BJ) against r²SCAN+rVV10": {"on_each_member's_sign": {"agree": 2, "disagree": 0}, "on_each_pair's_order": {"agree": 1, "disagree": 0}, "mean_difference": 0.3, "mean_absolute_difference_as_percent_of_the_mean_size": 34.9, "mean_absolute_difference_in_changes_between_members_as_percent_of_their_mean_size": 14.3}, "rev-vdW-DF2 against r²SCAN+rVV10": {"on_each_member's_sign": {"agree": 2, "disagree": 0}, "on_each_pair's_order": {"agree": 1, "disagree": 0}, "mean_difference": 0.26, "mean_absolute_difference_as_percent_of_the_mean_size": 30.2, "mean_absolute_difference_in_changes_between_members_as_percent_of_their_mean_size": 10.7}, "RPBE against r²SCAN+rVV10": {"on_each_member's_sign": {"agree": 1, "disagree": 1}, "on_each_pair's_order": {"agree": 1, "disagree": 0}, "mean_difference": 0.935, "mean_absolute_difference_as_percent_of_the_mean_size": 108.7, "mean_absolute_difference_in_changes_between_members_as_percent_of_their_mean_size": 43.8}}}, {"quantity": "the adsorption energy, in eV", "methods_and_checks": ["Plane-wave PAW DFT on slabs in VASP 6.6.1, with no zero-point terms. A learned potential proposed the structures, r²SCAN+rVV10 converged them, and any other method is a single point on those. This sort of step hasn't been checked against measurements. Where 17 saddles from the same search were set against experiments, mostly for small molecules on silicon and metals, r²SCAN+rVV10's energy from the gas was off by 0.38 eV on average (70% of their mean size), and too low in 16. These checks, and any counts of repeated searches, are from calculations in our DFT code, another code. The quickest 26 of 28 steps that were searched afresh in both codes had the same sort of outcome, though in one a search found only a part of the path. Their r²SCAN+rVV10 barriers and other energies differed by a mean 0.018 eV (under 2%), and by at most 0.05 eV but for two reaction energies (0.13 and 0.28 eV), whose searches probably found different products. The other 2 weren't compared. RPBE has no dispersion term, so can put a state that dispersion binds, as it does a large adsorbed molecule, far too high. The methods' agreement is therefore also counted without it."], "members": [{"member": "HF", "note": "Its own record lists a doubt.", "r²SCAN+rVV10": -2.37, "HSE06-D3(BJ)": -1.94, "rev-vdW-DF2": -1.93, "RPBE": -0.94}, {"member": "H₂O", "note": "Its own record lists a doubt. Its path starts with one bond already parted, for which no saddle was located.", "r²SCAN+rVV10": -2.82, "HSE06-D3(BJ)": -2.43, "rev-vdW-DF2": -2.37, "RPBE": -1.27}, {"member": "none", "r²SCAN+rVV10": -1.39, "HSE06-D3(BJ)": -1.18, "rev-vdW-DF2": -1.16, "RPBE": -0.72}], "agreement": {"margin": 0.03, "all methods but RPBE": {"on_each_member's_sign": {"agree": 3, "disagree": 0}, "on_each_pair's_order": {"agree": 3, "disagree": 0}}, "all methods": {"on_each_member's_sign": {"agree": 3, "disagree": 0}, "on_each_pair's_order": {"agree": 3, "disagree": 0}}, "HSE06-D3(BJ) against r²SCAN+rVV10": {"on_each_member's_sign": {"agree": 3, "disagree": 0}, "on_each_pair's_order": {"agree": 3, "disagree": 0}, "mean_difference": 0.343, "mean_absolute_difference_as_percent_of_the_mean_size": 15.7, "mean_absolute_difference_in_changes_between_members_as_percent_of_their_mean_size": 15.4}, "rev-vdW-DF2 against r²SCAN+rVV10": {"on_each_member's_sign": {"agree": 3, "disagree": 0}, "on_each_pair's_order": {"agree": 3, "disagree": 0}, "mean_difference": 0.373, "mean_absolute_difference_as_percent_of_the_mean_size": 17.0, "mean_absolute_difference_in_changes_between_members_as_percent_of_their_mean_size": 15.4}, "RPBE against r²SCAN+rVV10": {"on_each_member's_sign": {"agree": 3, "disagree": 0}, "on_each_pair's_order": {"agree": 3, "disagree": 0}, "mean_difference": 1.22, "mean_absolute_difference_as_percent_of_the_mean_size": 55.5, "mean_absolute_difference_in_changes_between_members_as_percent_of_their_mean_size": 61.5}}}, {"quantity": "the reaction energy, in eV", "methods_and_checks": ["Plane-wave PAW DFT on slabs in VASP 6.6.1, with no zero-point terms. A learned potential proposed the structures, r²SCAN+rVV10 converged them, and any other method is a single point on those. This sort of step hasn't been checked against measurements. Where 17 saddles from the same search were set against experiments, mostly for small molecules on silicon and metals, r²SCAN+rVV10's energy from the gas was off by 0.38 eV on average (70% of their mean size), and too low in 16. These checks, and any counts of repeated searches, are from calculations in our DFT code, another code. The quickest 26 of 28 steps that were searched afresh in both codes had the same sort of outcome, though in one a search found only a part of the path. Their r²SCAN+rVV10 barriers and other energies differed by a mean 0.018 eV (under 2%), and by at most 0.05 eV but for two reaction energies (0.13 and 0.28 eV), whose searches probably found different products. The other 2 weren't compared. RPBE has no dispersion term, so can put a state that dispersion binds, as it does a large adsorbed molecule, far too high. The methods' agreement is therefore also counted without it. A relay comes back unchanged, so it can't change this energy. Any differences here only show which forms of the surface and the product each case's search found."], "members": [{"member": "HF", "note": "Its own record lists a doubt.", "r²SCAN+rVV10": -0.96, "HSE06-D3(BJ)": -0.8, "rev-vdW-DF2": -0.73, "RPBE": -0.31}, {"member": "H₂O", "note": "Its own record lists a doubt.", "r²SCAN+rVV10": -0.96, "HSE06-D3(BJ)": -0.79, "rev-vdW-DF2": -0.72, "RPBE": -0.3}, {"member": "none", "note": "Its path ends as *GaF₃–F + H (on 1 O).", "r²SCAN+rVV10": -0.96, "HSE06-D3(BJ)": -0.79, "rev-vdW-DF2": -0.74, "RPBE": -0.33}], "agreement": {"margin": 0.03, "all methods but RPBE": {"on_each_member's_sign": {"agree": 3, "disagree": 0}, "on_each_pair's_order": {"agree": 0, "disagree": 0, "too_close_to_tell": 3}}, "all methods": {"on_each_member's_sign": {"agree": 3, "disagree": 0}, "on_each_pair's_order": {"agree": 0, "disagree": 0, "too_close_to_tell": 3}}, "HSE06-D3(BJ) against r²SCAN+rVV10": {"on_each_member's_sign": {"agree": 3, "disagree": 0}, "on_each_pair's_order": {"agree": 0, "disagree": 0, "too_close_to_tell": 3}, "mean_difference": 0.167, "mean_absolute_difference_as_percent_of_the_mean_size": 17.4, "mean_absolute_difference_in_changes_between_members_as_percent_of_their_mean_size": null}, "rev-vdW-DF2 against r²SCAN+rVV10": {"on_each_member's_sign": {"agree": 3, "disagree": 0}, "on_each_pair's_order": {"agree": 0, "disagree": 0, "too_close_to_tell": 3}, "mean_difference": 0.23, "mean_absolute_difference_as_percent_of_the_mean_size": 24.0, "mean_absolute_difference_in_changes_between_members_as_percent_of_their_mean_size": null}, "RPBE against r²SCAN+rVV10": {"on_each_member's_sign": {"agree": 3, "disagree": 0}, "on_each_pair's_order": {"agree": 0, "disagree": 0, "too_close_to_tell": 3}, "mean_difference": 0.647, "mean_absolute_difference_as_percent_of_the_mean_size": 67.4, "mean_absolute_difference_in_changes_between_members_as_percent_of_their_mean_size": null}}}]}